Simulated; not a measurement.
{"formula": "RhCu6Au2", "space_group": "Amm2", "property": "magnetocrystalline anisotropy and orbital moments", "method": {"name": "r²SCAN with spin–orbit coupling, in the projected form, by second variation, summed by tetrahedra", "program": "dft", "known_error": "On 20 ferromagnetic metals in our tests, given their measured structures and orders, it had the measured easy direction for 16 and the anisotropy constant within a factor of two for 10, but another order can reverse its sign. r²SCAN has no unique form for spins that can tilt. On 60 random magnets with small cells, in the DFT code but with smearing, older PAW data and coarser k-meshes, the spin–orbit part in its multicollinear form, which we trust less, differed from the projected form's by a median of 21%, and had the other sign for 6. In the projected form, second variation came within 10% of self-consistent runs for 56 of the 58 of those that had both."}, "notes": ["With so heavy an element, second variation can be a third off a self-consistent result.", "The anisotropy is for 0 K, and includes the dipolar energy. We haven't tested the orbital moments against measurements.", "The remaining notes are on the crystal's structure and ground state.", "The magnetic orders were compared without spin–orbit coupling, which is strong on Rh, and can change which is lowest."], "caution": "The crystal's structure or ground state is in some doubt; see the notes after the results.", "structure": {"cell": {"a": 2.668, "b": 7.553, "c": 11.949}, "sites": [["Rh", "2a", 0, 0, 0], ["Cu", "4d", 0, 0.1569, 0.1943], ["Cu", "4e", 0.5, 0.1805, 0.8478], ["Cu", "4e", 0.5, 0.2045, 0.5404], ["Au", "2a", 0, 0, 0.3901], ["Au", "2a", 0, 0, 0.6876]], "relaxed_in": "r²SCAN", "starting_structure": "a calculated one from the Alexandria database"}, "values": {"anisotropy_constant_MJ_per_m3": 0.026, "anisotropy_energy_meV_per_magnetic_atom": 0.02, "hard_axis": "a", "direction_is_clear_of_the_k_point_error": false, "orbital_moments_μB": {"spins along c": {"Rh": 0.053}, "spins along b": {"Rh": 0.053}}}, "ground_state": {"method": "r²SCAN", "program": "dft", "energy_above_hull_meV_per_atom": 87, "magnetic_order": "ferromagnetic", "kind_of_order_is_decided_in_this_method": false}, "notes_on_the_results": {"notes": ["Spin–orbit coupling is added to the collinear state by second variation. In r²SCAN the spin moments within atomic spheres are Rh 0.41 μB.", "The easiest direction comes out as c. Spins along b cost 0.020 meV per magnetic atom more, and along a, the hardest, 1.863. The barrier between the first two is K = 0.026 MJ/m³, to within about 0.071 from the k-points and how they are summed. K is too near its error, so which direction is easier isn't settled.", "In meV per magnetic atom, the energy along b less that along c is made of +0.023 from spin–orbit coupling in second variation with smearing, −0.004 from removing the smearing and +0.000 from the dipolar fields between the atoms (without a sample's shape). Half the change in each element's spin–orbit energy is Rh +0.021, Cu +0.001, Au +0.004. That splits what two elements cause together equally between them, and would add up to the first part if second order were exact.", "Orbital moments are means over a site's atoms, projected on orthogonalised (Löwdin) atomic orbitals, in second variation, and positive where parallel to the atom's spin.", "The dipolar part is summed over the spin density of the run without spin–orbit coupling. It leaves out each atom's field on itself, taking an atom to be all the points that lie nearest to it.", "In its projected form, r²SCAN sees the spin density only along the direction that is being tested, so a tilt of the spins away from that direction has no exchange field.", "The finest k-mesh has 13,500 points. The directions' energies are summed on it by tetrahedra, which have no smearing but converge more slowly with the k-mesh. The density, the spin and orbital moments and the elements' shares have a Gaussian smearing of 0.1 eV. The PAW data and the cutoff, of 495 eV, are the defaults of the DFT code.", "The remaining notes are on the crystal's structure and ground state.", "The magnetic order is undecided, since the lowest states are too close to rank with confidence. DFT often gives a metal weak moments that the real one lacks, so this one's may not be real."]}, "run_times": {"this_property": ["r²SCAN single point (9 atoms, 500 k-points, spin-polarised): 35 s on 8 vCPUs (Intel Xeon).", "NumPy and SciPy, dipolar sum over the spin density: 3 s on 8 vCPUs (Intel Xeon).", "r²SCAN single point with force-theorem magnetic anisotropy, continued from the converged state, 2 runs (9 atoms, 500 k-points, spin-polarised): 6.1 min (4,000-point k-mesh for the non-self-consistent bands) and 15 min (13,500-point k-mesh for the non-self-consistent bands) on 8 vCPUs (Intel Xeon).", "Together these used 2.9 vCPU-hours."]}}